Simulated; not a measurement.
{"formula": "Ca3N2", "space_group": "Pbcn", "property": "band gap", "method": {"name": "HSE06, without phonons or spin–orbit coupling, but for the values that name the coupling", "program": "dft", "known_error": "In our tests on 150 semiconductors to which it gave 1 to 4 eV, HSE06 missed the measured gap by 0.3 eV on average, and was up to about 1 eV too narrow in ionic ones."}, "notes": ["HSE06's band edges were sought on its k-mesh, at points where the ground state's bands lie at or near their edges, and where its own levels pointed to a narrower gap. So a place that symmetry doesn't fix is usually taken from those bands, and is only rough.", "Coordinates of k are in the reciprocal axes of the conventional cell."], "caution": "The crystal's structure or ground state is in some doubt; see the notes after the results.", "values": {"band_gap_eV": 2.26, "gap_type": "indirect", "valence_top_at": "near k = (0, 0.33, 0)", "conduction_bottom_at": "Γ", "least_direct_gap_eV": 2.31, "least_direct_gap_at": "Γ", "band_gap_with_spin_orbit_eV": 2.26}, "measured": ["Measured on Ca3N2 (α, anti-bixbyite, Ia-3): band gap 1.55 eV."], "structure": {"cell": {"a": 8.899, "b": 6.178, "c": 6.322}, "sites": [["Ca", "4c", 0, 0.0442, 0.25], ["Ca", "8d", 0.1526, 0.3934, 0.6052], ["N", "8d", 0.1121, 0.2473, 0.9687]], "relaxed_in": "r²SCAN", "starting_structure": "a calculated one from the Alexandria database"}, "ground_state": {"method": "r²SCAN", "program": "dft", "energy_above_hull_meV_per_atom": 32, "band_gap_eV": 1.8, "magnetic_order": "none"}, "notes_on_the_results": {"notes": ["Spin–orbit coupling doesn't change the gap in r²SCAN on this structure, and so is taken not to change HSE06's.", "The remaining notes are on the crystal's structure and ground state.", "The crystal lies 32 meV per atom above another structure of this formula, one from the Materials Project in space group Ia-3."]}, "run_times": {"this_property": ["HSE06 single point with band energies (20 atoms, 36 k-points, bands at 7 k-points): 24 s on 16 vCPUs (AMD EPYC).", "r²SCAN+SOC single point with band energies (20 atoms, 36 k-points, with a search for the band edges over many further k-points): 16 s on 16 vCPUs (AMD EPYC).", "Together these used 11 vCPU-minutes.", "Of these, the runs added for a study of the band edges with spin–orbit coupling (methods run: r²SCAN+SOC) used 4.3 vCPU-minutes.", "A calculation may also rest on runs that weren't added for it."]}}